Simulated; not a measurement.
{"formula": "TbPS", "space_group": "Pnma", "property": "band gap", "method": {"name": "HSE06, without phonons or spin–orbit coupling", "program": "our DFT code", "known_error": "In our tests on six semiconductors with 4f electrons in the core, HSE06's gap was narrower than the measured one, mostly an edge of absorption, by 0.35 eV on average and by up to 0.6."}, "notes": ["HSE06's band edges were sought on its k-mesh, at points where the ground state's bands lie at or near their edges, and where its own levels pointed to a narrower gap. So a place that symmetry doesn't fix is usually taken from those bands, and is only rough.", "Real 4f levels can lie within the gap, and absorb light below it.", "Coordinates of k are in the reciprocal axes of the conventional cell.", "The remaining notes are on the crystal's structure and ground state.", "Tb is calculated as trivalent, with its 4f electrons held in the core, so their moment and levels are left out. Its PAW file is pslibrary's, regenerated with an added f projector that was set by agreement with VASP."], "structure": {"cell": {"a": 5.392, "b": 5.349, "c": 16.757}, "sites": [["Tb", "4c", 0.0136, 0.25, 0.1469], ["Tb", "4c", 0.4848, 0.25, 0.862], ["P", "8d", 0.2037, 0.539, 0.9973], ["S", "4c", 0.01, 0.25, 0.3162], ["S", "4c", 0.4861, 0.25, 0.689]], "relaxed_in": "r²SCAN", "starting_structure": "a calculated one from the Materials Project"}, "values": {"band_gap_eV": 0.94, "gap_type": "indirect, but nearly direct", "valence_top_at": "near k = (0.31, 0.01, 0.03)", "conduction_bottom_at": "zone-boundary point k = (0.5, 0, 0)", "least_direct_gap_eV": 0.97, "least_direct_gap_at": "zone-boundary point k = (0.5, 0, 0)"}, "ground_state": {"method": "r²SCAN", "program": "our DFT code", "energy_above_hull_meV_per_atom": 0, "band_gap_eV": 0.56, "magnetic_order_without_4f_moments": "none"}, "notes_on_the_results": {"notes": ["At their nearest, the two edges' k-points lie 0.22 Å⁻¹ apart."]}, "run_times": {"this_property": ["Our DFT code, HSE06 single point with band energies (24 atoms, 36 k-points, bands at 5 k-points): 5.6 min on 32 vCPUs (AMD EPYC)."]}}